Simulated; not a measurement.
{"formula": "CaFe2Cl8", "space_group": "C2/c", "property": "relaxed structure and formation energy", "method": {"name": "r²SCAN+U+rVV10 (U = 2.5 eV on Fe)", "program": "dft", "known_error": "On oxides and halides with a U in our tests, it missed measured formation enthalpies by 0.03 eV per atom and volumes by 2% on average. Its competing phases and elements may have used any of our builds. Put on one zero, their energies agreed within 0.13 meV per atom in nine of ten, but about one magnetic run in fifty ended in another state."}, "notes": ["A learned potential took the relaxation's first steps, and DFT finished it. No distortion of lower symmetry was looked for, except any that an order of spins or orbitals brings, so the crystal may be unstable against one.", "The hull is built from a list of measured and predicted phases of these elements, in the same method. Most of those were relaxed by a learned potential and then loosely by DFT, which in a few left the potential's cell as it was.", "The energies of the metals with a U, and of O₂, F₂ and Cl₂, each have a shift that is fitted to measured formation enthalpies.", "A label such as Cl1 counts that element's sites, in the structure's order.", "The formation energy is relative to fcc Ca, Fe's fitted energy and Cl₂'s fitted energy.", "Our list of phases has no other structure of this formula, so none was compared.", "In our tests on five chlorides and bromides, the gap in r²SCAN with a U was up to 1.5 eV too narrow.", "r²SCAN+U+rVV10 can choose the wrong magnetic order, or give one to a crystal that really has none."], "caution": "Some of these results are doubtful; see the notes after them.", "structure": {"cell": {"a": 17.661, "b": 7.603, "c": 12.302, "beta": 133.27}, "sites": [["Ca", "4e", 0, 0.0363, 0.25], ["Fe", "8f", 0.0953, 0.2711, 0.0364], ["Cl", "8f", 0.0681, 0.2318, 0.682], ["Cl", "8f", 0.098, 0.2791, 0.2206], ["Cl", "8f", 0.1648, 0.5067, 0.0403], ["Cl", "8f", 0.1709, 0.028, 0.0453]], "relaxed_in": "r²SCAN+U+rVV10 (U = 2.5 eV on Fe)", "before_relaxation": {"source": "a calculated one from the Alexandria database", "space_group": "C2/c", "cell": {"a": 18.013, "b": 8.904, "c": 12.367, "beta": 129.58}, "sites": [["Ca", "4e", 0, 0.0015, 0.25], ["Fe", "8f", 0.0893, 0.2452, 0.0384], ["Cl", "8f", 0.0614, 0.2204, 0.6635], ["Cl", "8f", 0.0944, 0.2248, 0.2238], ["Cl", "8f", 0.1509, 0.4561, 0.0474], ["Cl", "8f", 0.1618, 0.0484, 0.0268]]}}, "values": {"formation_energy_eV_per_atom": -1.458, "energy_above_hull_meV_per_atom": 53, "band_gap_eV": 2.71, "gap_is_direct": false, "least_direct_gap_eV": 2.73, "density_g_per_cm3": 2.4, "volume_Å3_per_atom": 27.34, "magnetic_order": "antiferromagnetic", "kind_of_order_is_decided_in_this_method": true, "net_moment_μB_per_formula_unit": 0.0, "dimensions_of_bonding": 1, "is_polar": false, "nearest_neighbours_Å": {"Fe–Cl": 2.15, "Ca–Cl": 2.72}, "neighbours": {"Ca": "6 Cl (2 at 2.72, 2 at 2.74 and 2 at 2.77 Å) [CaCl₆ octahedron, angles 77 to 100°]", "Fe": "4 Cl (1 at 2.15 and 3 at 2.24 Å) [FeCl₄ tetrahedron, angles 101 to 113°]", "Cl1": "1 Fe at 2.24 Å and 1 Ca at 2.77 Å", "Cl2": "1 Fe at 2.24 Å and 1 Ca at 2.72 Å", "Cl3": "1 Fe at 2.15 Å", "Cl4": "1 Fe at 2.24 Å and 1 Ca at 2.74 Å"}, "shortest_distances_of_other_pairs_Å": {"Ca–Fe": 3.55}, "lowest_mixture_of_other_formulas": [{"formula": "FeCl3", "space_group": "R-3", "share_of_atoms": 0.727, "formation_energy_eV_per_atom": -1.054, "structure_is_from": "the Materials Project"}, {"formula": "CaCl2", "space_group": "Pbca", "share_of_atoms": 0.273, "formation_energy_eV_per_atom": -2.734, "structure_is_by_analogy": true}], "energy_above_that_mixture_meV_per_atom": 53}, "notes_on_the_results": {"notes": ["The crystal's relaxation moved far from the starting structure.", "Through its 6 Cl, Ca shares edges with 2 Fe, and corners with 2 Fe. Through its 4 Cl, Fe shares an edge with 1 Ca, and a corner with 1 Ca.", "The strongest bonds, judged by their lengths, form chains, and the shortest contact between those is Cl–Cl at 3.52 Å.", "The CaCl₂ in the mixture lies 10 meV per atom below a measured form, which is in space group Pnnm (COD 1011280).", "Occupations of the d shells' natural orbitals, out of 1 for each spin, with U = 2.5 eV on Fe: Fe, majority 1.00 × 4, 0.99 and minority 0.26, 0.25, 0.23, 0.13, 0.11.", "The band gap is indirect, from Γ to a point near k = (0.33, 0, −0.42). At their nearest, the two edges' k-points lie 0.22 Å⁻¹ apart. The least direct gap lies at a point near k = (0.17, 0, −0.16). Here k is in the reciprocal axes of the conventional cell."]}, "run_times": {"relaxation_and_ground_state": ["The learned potential PET-OMat, first guess at the structure, which DFT may not use (22 atoms): 15 s on 4 vCPUs (AMD EPYC).", "r²SCAN+U+rVV10 single point, 16 runs: from 16 s (22 atoms, 16 k-points, spin-polarised, light settings) to 2.1 min (44 atoms, 8 k-points, spin-polarised, light settings) on 4 vCPUs, summing to 14 min.", "r²SCAN+U+rVV10 single point, 2 runs (22 atoms, spin-polarised, light settings): 15 s (36 k-points) and 19 s (16 k-points) on 16 vCPUs.", "r²SCAN+U+rVV10 single point (22 atoms, 36 k-points, spin-polarised, light settings): 3 s on one H100 GPU.", "r²SCAN+U+rVV10 relaxation, 3 runs (22 atoms, spin-polarised): from 27 s to 60 s (both of those: 72 k-points, 2 steps) on 16 vCPUs (AMD EPYC), summing to 1.9 min.", "r²SCAN+U+rVV10 relaxation, 2 runs (22 atoms, spin-polarised): 4 s (18 k-points, 2 steps) and 6 s (72 k-points, 4 steps) on one H100 GPU.", "r²SCAN+U+rVV10 single point with band energies (22 atoms, 72 k-points, bands at 47 k-points, spin-polarised): 61 s on 16 vCPUs (AMD EPYC).", "r²SCAN+U+rVV10 single point with band energies, 2 runs (22 atoms, 72 k-points, spin-polarised): 3.9 min (bands at 23 k-points) and 4.5 min (bands at 22 k-points) on 4 vCPUs (Intel Xeon).", "Together these used 2.4 vCPU-hours and 13 s of an H100."]}}